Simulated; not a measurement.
{"formula": "CaAsP", "space_group": "Pm", "property": "lattice thermal conductivity", "of": {"temperature_K": 300}, "method": {"name": "the phonons' Boltzmann equation with three-phonon, four-phonon and isotope scattering but none by electrons, and wave-like tunnelling between branches, on forces from r²SCAN", "program": "The DFT code, phono3py 4.13 and FourPhonon 1.3, with our own scripts for the force constants", "known_error": "In our test of r²SCAN near 300 K on 44 crystals that are bonded in three dimensions, it lay typically 13% above single crystals' measured values and 50% above polycrystals', and one in ten was off by a factor of 2. None of those was a metal or a magnet, or held hydrogen."}, "notes": ["The crystal is taken as perfectly ordered, and any mixing of its elements on one kind of site, as in a solid solution, would usually lower the conductivity, and greatly if their masses differ widely.", "The conductivity is a mean over directions, for the perfect lattice as it is at 0 K, whether or not that survives to this temperature.", "The force constants were fitted to the forces in 244 randomly displaced supercells, without the long-range forces of Born charges, which need a gap.", "In r²SCAN the crystal has no gap, or one of under 0.1 eV. Heat that electrons carry, which is most of a good metal's, is left out, and so is their scattering of phonons. In our test, InAs, InSb and black phosphorus, whose calculated gaps are under 0.1 eV, came within 13% of their measured conductivities. Cu, TiC and θ-TaN came within 15% of the lattice's part in published calculations that have that scattering, but W was 4 times as high. Al was about 2 to 3.5 times as high as published even without it. TiN, HfN, TaC and NbC, which were checked for their high values, were 4 to 9 times as high as published lattice parts.", "The strongest bonds set the cubic forces' share, which says little of a loosely held atom.", "The carriers' medians are weighted by the heat that each mode carries, and that of the free path needn't be the product of the other two. These medians follow whichever modes still carry the heat, so more scattering can raise them.", "The carriers' speed along a direction is only its part that way, and the figures that name no direction are of the mean.", "Branches are counted from the lowest at each wavevector.", "The phonons' mesh has 1,995 wavevectors, and a listed mode's share of the heat is that of all its equivalent wavevectors together. The modes nearest Γ also stand for the longer waves that the mesh misses, so their shares, and those of the lowest frequencies, depend on the mesh.", "Tunnelling between branches is in the conductivity, and is left out of the shares of the heat and of the medians.", "An element's sites are numbered in the order in which the structure lists them.", "The heat capacity and the diffusivity too are the vibrations' alone.", "The supercells' electrons are smeared by 0.2 eV, which weakens any anomaly that comes from the Fermi surface.", "Wavevectors q are in the reciprocal axes of the conventional cell."], "caution": "The crystal's structure or ground state is in some doubt; see the notes after the results.", "structure": {"cell": {"a": 4.365, "b": 3.616, "c": 8.351, "beta": 97.73}, "sites": [["Ca", "1a", 0, 0, 0], ["Ca", "1b", 0.2301, 0.5, 0.4541], ["As", "1a", 0.4483, 0, 0.7438], ["As", "1a", 0.6808, 0, 0.3155], ["P", "1b", 0.5426, 0.5, 0.1294], ["P", "1b", 0.7865, 0.5, 0.7059]], "relaxed_in": "r²SCAN", "starting_structure": "a calculated one from the Alexandria database"}, "values": {"conductivity_W_per_m_K": 4.2, "conductivity_by_axis_W_per_m_K": {"a": 2.8, "b": 7.4, "c": 2.5}, "principal_conductivities_W_per_m_K": [2.3, 3.0, 7.4], "isotopically_pure_conductivity_W_per_m_K": 4.2, "conductivity_in_100_nm_grains_W_per_m_K": 2.9, "conductivity_by_axis_within_one_100_nm_grain_W_per_m_K": {"a": 1.8, "b": 5.5, "c": 1.5}, "frequency_below_which_heat_is_carried_in_100_nm_grains_cm-1": {"50%": 80, "90%": 167}, "percent_of_heat_by_the_lowest_three_branches_in_100_nm_grains": 63, "lattice_thermal_diffusivity_mm2_per_s": 2.4, "isochoric_heat_capacity_MJ_per_m3_K": 1.76, "heat_carriers": {"median_free_path_nm": 24, "median_speed_km_per_s": 2.6, "median_lifetime_ps": 8.1, "percent_of_heat_capacity_that_carries_half_the_heat": 1.3}, "heat_carriers_along_the_best_direction": {"median_speed_km_per_s": 2.2, "median_lifetime_ps": 5.6, "percent_of_heat_capacity_that_carries_half_the_heat": 1.7}, "heat_carriers_along_the_worst_direction": {"median_speed_km_per_s": 1.9, "median_lifetime_ps": 14, "percent_of_heat_capacity_that_carries_half_the_heat": 0.27}, "frequency_below_which_heat_is_carried_cm-1": {"50%": 60, "90%": 142}, "percent_of_heat_by_frequency_cm-1": {"0 to 20": 7, "20 to 40": 24, "40 to 60": 19, "60 to 80": 14, "80 to 100": 11, "100 to 120": 10, "120 to 140": 5, "140 to 160": 3, "160 to 180": 2, "180 to 200": 1, "over 200": 4}, "percent_of_heat_by_branch": {"1": 22, "2": 21, "3": 30, "4": 6, "5": 7, "6": 4, "7 to 18": 10}, "modes_that_carry_the_most_heat": [{"branch": 3, "at": "q = (0, 1/19, 0)", "equivalent_wavevectors": 2, "frequency_cm-1": 30, "speed_km_per_s": 6.0, "lifetime_ps": 95, "percent_of_heat": 4.5}, {"branch": 3, "at": "q = (1/15, 0, 0)", "equivalent_wavevectors": 2, "frequency_cm-1": 25, "speed_km_per_s": 4.8, "lifetime_ps": 85, "percent_of_heat": 2.8}, {"branch": 3, "at": "q = (0, 0, 1/7)", "equivalent_wavevectors": 2, "frequency_cm-1": 27, "speed_km_per_s": 4.6, "lifetime_ps": 74, "percent_of_heat": 2.5}, {"branch": 3, "at": "q = (0, 1/19, 1/7)", "equivalent_wavevectors": 4, "frequency_cm-1": 42, "speed_km_per_s": 5.5, "lifetime_ps": 23, "percent_of_heat": 1.7}, {"branch": 3, "at": "q = (1/15, 1/19, 0)", "equivalent_wavevectors": 4, "frequency_cm-1": 40, "speed_km_per_s": 5.6, "lifetime_ps": 22, "percent_of_heat": 1.7}, {"branch": 1, "at": "q = (1/15, 0, −1/7)", "equivalent_wavevectors": 2, "frequency_cm-1": 19, "speed_km_per_s": 2.6, "lifetime_ps": 140, "percent_of_heat": 1.3}, {"branch": 1, "at": "q = (0, 1/19, 0)", "equivalent_wavevectors": 2, "frequency_cm-1": 16, "speed_km_per_s": 3.4, "lifetime_ps": 81, "percent_of_heat": 1.2}, {"branch": 3, "at": "q = (0, 2/19, 0)", "equivalent_wavevectors": 2, "frequency_cm-1": 59, "speed_km_per_s": 5.7, "lifetime_ps": 35, "percent_of_heat": 1.1}], "heat_capacity_weighted_anharmonic_linewidth_percent_of_frequency": 1.7, "cubic_forces_at_classical_thermal_displacements_percent_of_harmonic": 20, "four_phonon_percent_of_heat_carrying_phonons_scattering": 5, "tunnelling_percent_of_conductivity": 3}, "ground_state": {"method": "r²SCAN", "program": "dft", "energy_above_hull_meV_per_atom": 83, "magnetic_order": "none"}, "notes_on_the_results": {"notes": ["The direction of the lowest principal value lies 28° from the normal to a and b.", "The conductivity would be 5% higher without four-phonon scattering, and 2% lower in the relaxation-time approximation.", "Our own correction for the longest sound waves, which phono3py's mesh samples poorly, gives 11% of the conductivity.", "The grains' walls are taken to scatter every phonon. The conductivity in grains includes 0.12 W/(m K) of tunnelling, which was calculated again with the walls' scattering added to the modes' widths. The values by axis within one grain include tunnelling.", "By the fitted force constants, the lowest optical mode at Γ is 89 cm⁻¹, moving the atoms mostly along a, with 68% of its kinetic energy on As (41% on As2 and 27% on As1), 19% on Ca (13% on Ca2) and 12% on P; and the lowest mode of the waves that double the cell, at q = (0, 0, 1/2), is 47 cm⁻¹, moving the atoms mostly along a, with 54% of its kinetic energy on As (42% on As1 and 12% on As2), 26% on Ca (14% on Ca2 and 12% on Ca1) and 20% on P (17% on P2). A mode can be low because its atoms are heavy, so these shares needn't show which atom is held most loosely.", "A separate calculation of its harmonic spectrum, by frozen waves, found no imaginary mode at its own wavevectors.", "The remaining notes are on the crystal's structure and ground state.", "The ground state's bands, in r²SCAN, touch or overlap only slightly, and that functional can close a real gap."]}, "run_times": {"this_property": ["Drawing of randomly displaced supercells: 2 s on 4 vCPUs (AMD EPYC).", "r²SCAN single point, 242 runs: from 5 s (18 atoms, 45 k-points) to 46 s (30 atoms, 42 k-points) on 16 vCPUs, summing to 64 min.", "r²SCAN single point, 6 runs (18 atoms, 42 k-points): 23 to 27 s each on 4 vCPUs (Intel Xeon), summing to 2.4 min.", "phono3py and FourPhonon, phonon Boltzmann transport with three-phonon scattering and randomly sampled four-phonon processes, after a fit of force constants to given forces (6 atoms, 1,995 three-phonon q-points): 5.8 min on 16 vCPUs (AMD EPYC).", "Together these used 19 vCPU-hours."]}}